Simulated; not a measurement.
{"formula": "Nb3Ge", "space_group": "I-4", "property": "Bader charges", "method": {"name": "r²SCAN, with Bader's analysis of the density", "program": "our DFT code", "known_error": "In our tests on over 100 crystals, our DFT code's and VASP's mean charges of an element differed by 0.01 e in the median, and by about 0.3 e at most, in perchlorates, where our DFT code's match a calculation with all the electrons."}, "notes": ["Sites are numbered by element in the order of the structure's list, and are given only where an element's atoms differ by 0.05 e or more.", "A Bader charge is not an oxidation state: in a salt it's usually smaller, and in an alloy it also counts how the atoms share the space.", "Our own script averages the atoms' charges, and gives any maximum of the density on a bond between two like atoms of a non-metal or metalloid to those atoms.", "Electrons between the atoms, as in an electride, count as an atom's unless the density has a maximum there."], "structure": {"cell": {"a": 10.37, "c": 5.208}, "sites": [["Nb", "8g", 0.0109, 0.1456, 0.2308], ["Nb", "8g", 0.0813, 0.5955, 0.0171], ["Nb", "8g", 0.1957, 0.7156, 0.4898], ["Ge", "8g", 0.023, 0.2091, 0.7303]], "relaxed_in": "r²SCAN", "starting_structure": "a calculated one from the Alexandria database"}, "values": {"mean_charges_e": {"Nb": 0.48, "Ge": -1.45}, "charges_of_unlike_sites_e": {"Nb1": 0.64, "Nb2": 0.38, "Nb3": 0.43}, "mean_basin_volumes_Å3": {"Nb": 16.9, "Ge": 19.2}}, "ground_state": {"method": "r²SCAN", "program": "our DFT code", "energy_above_hull_meV_per_atom": 36, "magnetic_order": "none"}, "notes_on_the_results": {"notes": ["The remaining notes are on the crystal's structure and ground state.", "Another structure of this formula, one from the Materials Project in space group P4_2/n, lies 28 meV per atom below the crystal."]}, "run_times": {"this_property": ["Our DFT code, r²SCAN single point with Bader charges (16 atoms, 320 k-points): 28 s on 16 vCPUs (AMD EPYC)."]}}